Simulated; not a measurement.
{"formula": "NaCuHf2Se5", "space_group": "Cmcm", "property": "refractive index and optical absorption", "method": {"name": "r²SCAN by independent particles, moved to HSE06's gap, without excitons, local fields, phonons or spin–orbit coupling", "program": "dft", "known_error": "In our tests on 54 crystals with direct gaps over 1.2 eV, it missed the refractive index measured below the gap by 3% on average, while Abbe numbers were about a quarter too high, and absorption near the edge was often only half the measured."}, "notes": ["The onsets share the error of HSE06's gap. In our tests on nine compounds of Cu with an early transition metal, HSE06 was usually too wide, by 0.3 eV on average, and in two such oxides of Ag it was within 0.25.", "The remaining notes are on the crystal's structure and ground state.", "r²SCAN puts Cu's and Ag's filled d levels too high, so such a compound's gap is typically 0.6 to 1.1 eV too narrow, and can close."], "caution": "Some of these results are doubtful; see the notes after them.", "values": {"refractive_index_at_long_wavelengths": 2.85, "electronic_permittivity": 8.14, "refractive_index_at_589_nm": 3.29, "refractive_index_at_589_nm_by_polarisation": {"along a": 3.38, "along b": 2.89, "along c": 3.58}, "birefringence_at_long_wavelengths": 0.428, "birefringence_at_589_nm": 0.693, "abbe_number": null, "onset_of_direct_absorption_at_1_per_μm_eV": 1.72, "onset_above_band_gap_eV": 0.46, "onset_of_direct_absorption_at_10_per_μm_eV": 2.48, "direct_absorption_at_589_nm_per_μm": 5.1, "efficiency_of_an_ideal_solar_cell_0.5_μm_thick_by_direct_absorption_percent": 20.0}, "structure": {"cell": {"a": 3.795, "b": 13.787, "c": 16.299}, "sites": [["Na", "4c", 0, 0.0292, 0.25], ["Cu", "4c", 0, 0.3159, 0.25], ["Hf", "8f", 0, 0.2127, 0.599], ["Se", "4c", 0, 0.7038, 0.25], ["Se", "8f", 0, 0.1576, 0.0586], ["Se", "8f", 0, 0.4181, 0.1307]], "relaxed_in": "r²SCAN", "starting_structure": "a measured one from the Crystallography Open Database"}, "ground_state": {"method": "r²SCAN", "program": "dft", "energy_above_hull_meV_per_atom": 0, "magnetic_order": "none"}, "notes_on_the_results": {"notes": ["Every transition is moved up by 0.47 eV, which makes the least direct gap 1.30 eV, as in HSE06. The band gap in HSE06 is 1.26 eV, and without phonons nothing is absorbed between the two.", "The transition across r²SCAN's least direct gap, at Γ, is forbidden or nearly so: its Kane energy 2|p|²/m is under 0.01 eV. The first transition at that point whose mean Kane energy is 1 eV or more lies 1.05 eV higher.", "Direct absorption that is under 1 per μm, but can still matter in a thick piece, begins at the least direct gap of 1.30 eV.", "Some polarisation reaches 1 per μm at 1.69 eV, and at 2.01 eV all of them do, a spread of 0.33 eV. By axis, it is first reached at 1.69 eV along a, 1.93 eV along b and 2.01 eV along c.", "Up to 8 eV, the mean ε₂, smoothed by 0.1 eV, has peaks of 14 at 3.0 eV and 8.1 at 6.1 eV.", "Light of 589 nm lies above the direct gap, so the index there is the real part of a complex one, which we haven't tested and which can change fast with the wavelength. The mean index rises by 0.3977 from 656 to 486 nm, for an Abbe number of 5.8, which doesn't count, since the crystal absorbs at or near those wavelengths.", "Sunlight (AM1.5G) offers 37.1 mA/cm² above the band gap of 1.26 eV, of which a film 500 nm thick on a mirror, with no reflection at its front, absorbs 22.8. With only the radiative loss of a perfect absorber with that gap, a film's efficiency would be 20.0%.", "Spin–orbit coupling, which is left out, narrows the least direct gap by 0.08 eV, and may move the onsets by as much."]}, "run_times": {"this_property": ["HSE06 single point with band energies (18 atoms, 40 k-points, bands at 3 k-points): 64 s on 32 vCPUs (AMD EPYC).", "HSE06 single point (18 atoms, 40 k-points): 4.3 min on 32 vCPUs (AMD EPYC).", "r²SCAN single point with independent-particle optics (18 atoms, 96 k-points, 259 bands, k·p interpolation between the k-points): 4.0 min on 4 vCPUs (AMD EPYC).", "r²SCAN single point with independent-particle optics (18 atoms, 96 k-points, 1 k-point for the optics, 47 empty bands): 82 s on 4 vCPUs (AMD EPYC).", "Together these used 3.2 vCPU-hours."]}}